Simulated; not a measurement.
{"film": "W", "face": "W(110)", "precursor": "W(CH3)6", "co_reactants": ["HI", "H2"], "about": "A calculated cycle of thermal atomic layer deposition (ALD), in growth on one face of the film itself, so it says nothing of nucleation on another material. Its values are calculated, and use a measurement only where they say so. The precursor and the process may never have been tried, and volatility wasn't calculated. * marks an adsorbed species, (g) a gas and (s) a solid. Formulas show which atoms are joined, and no multiple bonds.", "caveat": "In rev-vdW-DF2's tests of this slab with Cl, CO and an adatom, a finer k-mesh than the energies' moved an energy of adsorption by up to 0.04 eV (2.1%), a wider cell (where the site was the same) by 0.010 eV (0.5%), and more held layers by 0.02 eV (0.8%), where the percentages are of those energies' mean size.", "series": ["Thermal ALD on W(110) with HI and then H2, in which the metal's precursor changes", "Thermal ALD on W(110) from W(CH3)6, in which the co-reactant changes", "Thermal ALD from W(CH3)6 and HI and then H2, in which the film or its face changes"], "conditions": "W(CH3)6 at 10 Pa for 2 s, then HI at 100 Pa for 10 s, then H2 at 100 Pa for 10 s, each followed by 5 s in vacuum.", "method": {"slab": "The slab was cut from the crystal at rev-vdW-DF2's lattice (a = 3.172 Å), and is 6.7 Å thick, with its lowest 50% of atoms held.", "dft": "Plane-wave PAW DFT in our DFT code. Each adsorbed fragment and each step was calculated alone on a slab about 11 to 14 Å wide. Learned potentials proposed poses and paths, and rev-vdW-DF2 gave the structures and the adsorbates' harmonic vibrations. r²SCAN+rVV10, optB88-vdW and RPBE are single points on those. optB88-vdW is close kin to rev-vdW-DF2, so their agreement shows little. RPBE has no dispersion, and can leave a molecule unbound on those structures, which acts as a false barrier to its landing, so its kinetics means little for bulky precursors.", "network": "The steps were listed by rule: the loss of each ligand, the scissions of small fragments, chosen transfers of H and of ligands, and the ways to volatile products. A step outside that list may be faster. A metal complex or silane that any of our cycles doses is taken only in the pose in which it lands, even where a step makes it on the face. Some have a form that is lower by 0.2 to about 2 eV, so such a step can be far too slow. No step here joins C* to C2*, which can matter. ", "rates": "Harmonic transition-state theory, on the adsorbates' own modes less a saddle's lowest, with those under 50 cm⁻¹ raised to that, and ideal gases with their full entropy. There's no tunnelling, and equivalent paths count once. Diffusion and a molecule's landing in its adsorbed state are assumed to have no barrier. An atom joins or leaves a solid, with no barrier, as a bare adatom. On a flat face a lone one usually lies well above the solid, so the last ligand may leave more easily at a real step or island. A metal atom can also do so with one of the face's O, as at a kink, and in a further run with one halogen. Either can give etching, which may or may not be real. Where DFT's layers of a compound film's own elements, or of Al or Zn, gather into islands, atoms also pass straight between those and the solids, which can speed etching as well as growth, though a step's values are a lone adatom's. Other atoms first have to leave theirs.", "simulation": "Our own mean-field rate equations, with 15 sites a nm² and nothing fitted to measurements, ran from the clean face for up to 100 cycles. Residues can go on building up for thousands, so even a growth that isn't marked as still changing may later fall, or stop. By-products never return, one with a metal, Si or B but no C or H leaves no faster than its vapour pressure in that functional allows (where it isn't also a reactant, and the calculated solids and 100 Pa of O2 can make it up; RPBE's is often many powers of ten above the others', and can give false etching), and the face keeps its structure. In a cycle, residues stay on top and block the face, and a solid that their chemical potentials favour is only noted. The precursor was also run by itself, on the steps that all its cycles on this face share, and once more with its metal's carbides, nitrides, oxides and phosphides free to grow and one atomic layer of the film within reach. Any carbon of its own can also become graphite, with no barrier, in a third such run, and in no other. In those three its own O, and its N except on a nitride, are crowded as its other fragments are. No other solid has a surface of its own, so the model can miss the growth of an oxide that ends a real window. The cycles ended sooner only where they repeated exactly, or were very slow to integrate. Any others are marked as still changing if their deposit varied by over 5% plus 0.005 atoms a nm² in the last 30, unless they swing. A swing's mean can depend on the time steps. Bare foreign adatoms that are under 1e-20 a site name no solid, unless the face also holds islands of them, or bare carbon chains. A gas whose solids weren't calculated is assumed to have another halide's vapour pressure: WI3 takes WCl3's and WI4 takes WCl4's. In rev-vdW-DF2 at 300 °C, 37 pairs of one metal's like chlorides, bromides and iodides, of which at least one was under 100 Pa, differed by a mean 0.8 powers of ten (6% of the free energy of vaporisation), and Mo's and Rh's fluorides by up to 4.", "crowding": "A fragment's binding weakens as in DFT's layers of it, or of one with the same two or more atoms other than H, and steeply beyond the densest, which a small cell can make too sharp for a large ligand. Any other, and NH3, is raised by the layer's spreading pressure times its van der Waals footprint, and if it's volatile by at most its binding. Any attraction in DFT's layers is left out, unless single atoms gather into islands. A gas with a calculated vapour pressure counts as volatile above 1e-4 Pa, a sharp switch that can itself start or stop the growth. Only this cycle's own layers lend their curves, so another cycle on this face may crowd the same fragment differently. A molecule that may lie on top of the layer takes almost no room, so one that evaporates slowly can pile up past a layer. A metal complex's saddle is raised as its reactants are, and any other by the mean of its two sides. There are no hydrogen bonds between unlike species, so NH3 and H2O are hindered too much. In 5678 of our rev-vdW-DF2 calculations of a fragment or a saddle in a layer of another, made after this rule was chosen, the mean rise was 0.52 eV, and 0.80 eV by this rule, whose mean error was 0.50 eV (77% of the rises' mean size). 40% of those layers were of O, CO, Cl or F, and 75% on pure metals. A full layer can jam, since a step's products need their whole size in it, which can give a false lack of growth. Growth can be very sensitive to those sizes: making one residue 7% smaller cut one cycle's a hundredfold, and giving fragments that differ only in H their own sizes, in place of one, moved some onsets by over 200 K, in several functionals alike. The model also assumes that H crowds only H, that bare metal atoms crowd only each other, that a co-reactant's own O, N, halogen, Si, B, Al or Zn species crowd only each other (but for O beside a halide or oxide precursor), and that all the rest crowd each other. In DFT's layers those groups do crowd each other. The assumption stands in for a real layer's defects and for reactions on top of it, so the groups' amounts can add up to more than a real face holds. One further run has a single group."}, "checks_against_measurements": ["This model missed our pass mark against published processes (70% of each outcome right, and temperatures within 50 K, better than guessing their median and 75% in order). So did an earlier version, whose cases guided its changes. It ran at its own doses, on flat faces, and is fitted to no case, but wasn't built blind to any. Growth counted, self-limited or not, at any temperature that the paper tried, unless one foreign solid stayed favoured. The figures are rev-vdW-DF2's. Its new cases are too few for a pass. Of 6 processes that grew the metal, it grew it in 3, but all of those are just old cases with one more dose. In 6 that grew an oxide or a nitride, it grew no metal, but nothing else either. For 7 precursors, its temperatures of decomposition were a mean 219 K from the published ones (42% of the absolute temperature; +162 K with its sign), or 120 K (23%; +40 K) if their carbon can become graphite, against 85 K for guessing their median. Many of the published ones are only upper bounds, and one is disputed. On the old cases, which are no test of the changes, it grew the metal in 19 of the 24 that did (RPBE in 4, and rev-vdW-DF2 in 2 if every adsorbate crowds every other), and wrongly in 3 of the 11 that didn't. It was off by 78 K (16%; +58 K) in 18 lowest reported temperatures of growth, against 47 K for guessing, and by 267 K (50%; +255 K) in 8 of decomposition, or 126 K (24%; +37 K) with graphite, against 86 K. Temperatures outside 50 to 650 °C count as those ends, and without graphite 9 of the 15 precursors didn't decompose below 650 °C. Most of the processes that grew the metal burn the ligands of Ru, Rh or Ir, and none confirms the model's growth from a chloride, or of a silicide or an aluminide.", "The model also missed our pass mark on published processes for Co, Cu, Ni, Pt, W and four nitrides, with no silicide or aluminide among them. They were listed beforehand, but the model was then changed after runs on closely related cycles, and a few weren't calculated. In rev-vdW-DF2 it grew the metal in 13 of 15 that did (7 if every adsorbate crowds every other, and 4 in RPBE), though two of those were only a Cu precursor's own decomposition. The count stayed at 13 until more of nitrogen's steps were added, which made it 14, but that came after these results had been seen, so the gain is no test. It grew the metal in just 2 of 12 more that had been set aside as poorer tests. It grew a conducting nitride in 2 of 10 that did, and only from 450 °C. Of 28 that gave an oxide, another nitride or nothing, it wrongly grew the conductor in 11 (4 with that crowding), and nothing in 14. With O₂ or O₃ as the only co-reactant, all 12 processes of Co, Cu, Ni and W really gave oxides, but it gave the metal in 7. It was off by a mean 122 K (23% of the absolute temperature; +89 K with its sign) in 11 lowest reported temperatures of growth, most of all on the nitrides, against 79 K for guessing their median. In 11 temperatures of decomposition, many only bounds and none on Cu or Ni, it was off by 264 K (51%; +264 K), or 135 K (26%; +84 K) with graphite, against 66 K. Those figures count as 650 °C the 2 that didn't grow below that, and the 7 that didn't decompose (1 with graphite).", "Against the tabulated enthalpies of 26 whole reactions of 12 precursors (halides, carbonyls and RuO₄), for each molecule of precursor, the mean absolute error was 1.57 eV (47% of the mean size) in rev-vdW-DF2, 1.59 (47%) in r²SCAN+rVV10, 1.94 (57%) in optB88-vdW and 1.76 (52%) in RPBE. Every one was too far uphill in every method, so the methods' spread doesn't show this error. VASP repeated three of them in all but RPBE, and was a further 0.05 to 0.36 eV uphill (2% to 13% of the error). In rev-vdW-DF2, 93 differences between them of over 0.3 eV (5.1 on average) were 15% off, and 95% had the right sign. So rev-vdW-DF2 missed our pass mark (0.5 eV and 15%). For 3 that burn two precursors' ligands, the mean absolute error was 5.53 eV (8.9% of the mean size) in rev-vdW-DF2, 4.46 (7.1%) in r²SCAN+rVV10, 5.67 (9.1%) in optB88-vdW and 4.88 (7.8%) in RPBE. So rev-vdW-DF2 missed our pass mark (the same).", "Against 15 barriers of small molecules on Ru, Rh, Ir and NiAl, derived from measurements (three are those of functionals that match molecular beams, one of them RPBE), the mean absolute error was 0.41 eV (46% of the mean size) in rev-vdW-DF2, 0.50 (55%) in r²SCAN+rVV10, 0.35 (39%) in optB88-vdW and 0.16 (18%) in RPBE. On average rev-vdW-DF2 put the 7 from the gas 0.56 eV (77%) too low, the 5 splittings on the surface 0.29 eV (31%) too low and the 3 recombinations 0.28 eV (22%) too high. In rev-vdW-DF2, 29 differences between them of over 0.2 eV (0.87 on average) were 58% off, and 86% had the right sign. So rev-vdW-DF2 missed our pass mark (0.2 eV and 25%, with differences under 50% off and 85% right in sign). RPBE met it. Trends between faces are barely tested. No measured case had a halogen, a precursor or a large ligand, or was on Mo or a silicide.", "Against 9 binding energies of H, O and small molecules on Ru, Rh and Ir, derived from measurements, the mean absolute error was 0.33 eV (29% of the mean size) in rev-vdW-DF2, 0.49 (43%) in r²SCAN+rVV10, 0.33 (29%) in optB88-vdW and 0.29 (25%) in RPBE. In rev-vdW-DF2, all of them were too strong. RPBE's error is mostly that of NH₃ and two alkanes, which it binds too weakly or not at all. In rev-vdW-DF2, 7 differences between them of over 0.2 eV (0.61 on average) were 25% off, and 100% had the right sign. So rev-vdW-DF2 missed our pass mark (0.2 eV and 25%, with differences under 50% off and 85% right in sign). Trends between faces are barely tested. No measured case had a halogen, a precursor or a large ligand, or was on Mo or a compound."], "this_network": {"fragments": 35, "steps": {"with a saddle": 43, "with no saddle on their lowest proposed path": 2, "with an estimated top": 3, "dropped, since a fragment of theirs falls apart by itself": 1}, "layers": 7}, "how_steps_are_given": "Each functional's list is the reaction energy and the barrier (electronic, in eV), and log10 of the rate constant per second at 200, 300 and 400 °C. All are for the bare face, and count from reactants that lie apart, so crowding changes them. A rate is the constant times each reactant's coverage, and a landing's is for one site at its dose's pressure. The bonds and the prefactor are rev-vdW-DF2's, and the prefactor goes with the electronic barrier at 300 °C. The lists of fastest steps rank only scissions, chosen transfers and desorption, and not additions or most other reverse steps, which may be faster.", "cycle": {"simulation": "rev-vdW-DF2's at 400 °C", "outcome": "no growth of W, with solid WC favoured", "route": "A closed route for one unit of film, which doesn't run at any useful rate. It's pieced together from the commonest steps in any of that simulation's cycles, with a preference for taking up a co-reactant and for ordinary by-products. On balance this route takes up no HI.", "net": {"reaction": "W(CH3)6(g) + 3 H2(g) → W(s) + 6 CH4(g)", "electronic energy, and free energy at 200, 300 and 400 °C with each gas at 1 bar, in eV": {"rev-vdW-DF2": [-7.24, -8.08, -8.34, -8.58], "r²SCAN+rVV10": [-7.5, -8.34, -8.6, -8.84], "optB88-vdW": [-7.0, -7.85, -8.1, -8.34], "RPBE": [-7.81, -8.65, -8.91, -9.15]}, "agreement": "The functionals agree on the sign at 300 °C, where they differ by up to 0.81 eV, or 10% of its mean size.", "by_other_methods": {"about": "Enthalpy at 298 K, partly from measurement. The gases and the solid's free atoms are in each method, in Gaussians, with rev-vdW-DF2's vibrations. The atoms condense by their elements' measured enthalpies of sublimation (CRC Handbook, 2000), and a compound forms from its elements in rev-vdW-DF2. It has no spin–orbit coupling, whose lowering of a heavy atom would put deposition further downhill. No rate or simulation uses it. Against the tabulated enthalpies of 12 reductions of gaseous halides and oxides by H₂, the mean absolute error was 0.46 eV (20% of the mean size) in ωB97M-V, 0.55 (23%) in ωB97M(2) and 0.35 (15%) in CCSD(T). So ωB97M-V missed our pass mark (0.5 eV and 15%). On the 26 reactions by which the slabs' methods were checked, the mean absolute error was 0.72 eV (21% of the mean size) in ωB97M-V, 0.85 (25%) in ωB97M(2) and 0.32 (9.4%) in CCSD(T). On the 3 that burn ligands, the mean absolute error was 1.68 eV (2.7% of the mean size) in ωB97M-V, 1.68 (2.7%) in ωB97M(2) and 0.32 (2.1%) in CCSD(T) (on the 1 that gave a value). No scored case had Rh or Ir.", "enthalpy_at_25_°C_eV": {"CCSD(T)": -7.39, "ωB97M-V": -7.62, "ωB97M(2)": -7.15}}}, "doses": [{"dose": "W(CH3)6", "sum": "W(CH3)6(g) → W(s) + 7 H2(g) + CH4(g) + 5/2 C2*", "steps": [{"step": "W(CH3)6(g) → W(CH3)6*", "rev-vdW-DF2": [-0.84, 0.0, 3.7, 3.6, 3.6], "r²SCAN+rVV10": [-1.05, 0.0, 3.7, 3.6, 3.6], "optB88-vdW": [-0.88, 0.0, 3.7, 3.6, 3.6], "RPBE": [0.32, 0.32, -3.2, -2.5, -2.0]}, {"step": "W(CH3)5* → W(CH3)4* + CH3*", "note": "Its lowest proposed path had no saddle. Any further barrier is the height of a pose on that path over the lowest one.", "rev-vdW-DF2": [-0.69, 0.07, 12.4, 12.5, 12.6], "r²SCAN+rVV10": [-0.83, 0.05, 12.6, 12.6, 12.7], "optB88-vdW": [-0.68, 0.04, 12.6, 12.7, 12.7], "RPBE": [-0.68, 0.0, 13.0, 13.0, 13.0], "log10_prefactor": 13.1}, {"step": "W(CH3)4* → W(CH3)3* + CH3*", "rev-vdW-DF2": [-0.65, 0.05, 12.5, 12.6, 12.7], "r²SCAN+rVV10": [-0.73, 0.03, 12.7, 12.8, 12.8], "optB88-vdW": [-0.64, 0.06, 12.5, 12.5, 12.6], "RPBE": [-0.88, 0.04, 12.6, 12.7, 12.7], "bonds_at_the_saddle": "W–C 2.95 Å", "log10_prefactor": 13.0}, {"step": "W(CH3)3* → W(CH3)2* + CH3*", "rev-vdW-DF2": [-0.95, 0.19, 10.7, 11.0, 11.3], "r²SCAN+rVV10": [-1.1, 0.2, 10.6, 10.9, 11.2], "optB88-vdW": [-0.83, 0.18, 10.8, 11.1, 11.4], "RPBE": [-0.74, 0.22, 10.4, 10.8, 11.1], "bonds_at_the_saddle": "W–C 2.71 Å", "log10_prefactor": 12.7}, {"step": "W(CH3)2* → W(CH2)(CH3)* + H*", "rev-vdW-DF2": [-0.2, 0.4, 10.0, 10.6, 11.0], "r²SCAN+rVV10": [-0.32, 0.43, 9.7, 10.3, 10.8], "optB88-vdW": [-0.07, 0.43, 9.7, 10.3, 10.8], "RPBE": [-0.02, 0.44, 9.6, 10.2, 10.7], "bonds_at_the_saddle": "C–H 1.62 Å", "log10_prefactor": 14.1}, {"step": "W(CH2)(CH3)* → W(CH3)* + CH2*", "rev-vdW-DF2": [0.05, 0.59, 8.0, 9.2, 10.0], "r²SCAN+rVV10": [0.03, 0.58, 8.1, 9.3, 10.1], "optB88-vdW": [-0.04, 0.51, 8.9, 9.9, 10.6], "RPBE": [-0.25, 0.35, 10.6, 11.3, 11.8], "bonds_at_the_saddle": "W–C 2.98 Å", "log10_prefactor": 14.4}, {"step": "W(CH3)* → W* + CH3*", "rev-vdW-DF2": [-0.37, 0.3, 8.1, 8.6, 9.0], "r²SCAN+rVV10": [-0.42, 0.36, 7.4, 8.1, 8.5], "optB88-vdW": [-0.25, 0.35, 7.6, 8.2, 8.6], "RPBE": [-0.01, 0.62, 4.7, 5.8, 6.6], "bonds_at_the_saddle": "W–C 2.70 Å", "log10_prefactor": 11.3}, {"step": "CH3* → CH2* + H*", "times": "4", "rev-vdW-DF2": [-0.43, 0.58, 8.4, 9.3, 10.0], "r²SCAN+rVV10": [-0.52, 0.62, 8.0, 8.9, 9.6], "optB88-vdW": [-0.39, 0.6, 8.1, 9.1, 9.7], "RPBE": [-0.39, 0.62, 8.0, 9.0, 9.7], "bonds_at_the_saddle": "C–H 1.69 Å", "log10_prefactor": 14.4}, {"step": "CH2* → CH* + H*", "times": "5", "rev-vdW-DF2": [-0.88, 0.18, 11.9, 12.1, 12.2], "r²SCAN+rVV10": [-1.08, 0.09, 12.8, 12.9, 12.9], "optB88-vdW": [-0.86, 0.22, 11.4, 11.7, 11.9], "RPBE": [-0.92, 0.15, 12.2, 12.3, 12.5], "bonds_at_the_saddle": "C–H 1.46 Å", "log10_prefactor": 13.7}, {"step": "CH* → C* + H*", "times": "5", "rev-vdW-DF2": [0.11, 1.28, 0.6, 2.8, 4.4], "r²SCAN+rVV10": [0.01, 1.27, 0.7, 2.9, 4.4], "optB88-vdW": [0.17, 1.33, 0.1, 2.3, 4.0], "RPBE": [0.25, 1.32, 0.2, 2.5, 4.1], "bonds_at_the_saddle": "C–H 1.58 Å", "log10_prefactor": 14.1}, {"step": "W(CH3)6* + H* → W(CH3)5* + CH4*", "note": "Its top isn't a converged saddle, but is held where a learned potential's was. In DFT further bonds parted beyond its top.", "rev-vdW-DF2": [-3.4, 0.3, 9.3, 9.8, 10.2], "r²SCAN+rVV10": [-3.56, 0.31, 9.2, 9.7, 10.1], "optB88-vdW": [-3.08, 0.32, 9.1, 9.7, 10.1], "RPBE": [-2.66, 0.39, 8.3, 9.0, 9.5], "log10_prefactor": 12.5}, {"step": "CH4* → CH4(g)", "rev-vdW-DF2": [0.12, 0.12, 11.3, 11.3, 11.3], "r²SCAN+rVV10": [0.15, 0.15, 11.0, 11.0, 11.1], "optB88-vdW": [0.15, 0.15, 10.9, 11.0, 11.0], "RPBE": [-0.07, 0.0, 13.0, 13.0, 12.7], "log10_prefactor": 12.4}, {"step": "2 C* → C2*", "times": "5/2", "rev-vdW-DF2": [-0.17, 1.71, -4.8, -1.7, 0.5], "r²SCAN+rVV10": [-0.07, 1.87, -6.5, -3.1, -0.7], "optB88-vdW": [-0.24, 1.65, -4.1, -1.1, 1.0], "RPBE": [-0.37, 1.5, -2.5, 0.2, 2.2], "bonds_at_the_saddle": "C–C 2.04 Å", "log10_prefactor": 13.4}, {"step": "2 H* → H2*", "times": "7", "rev-vdW-DF2": [1.03, 1.07, 2.5, 4.6, 6.0], "r²SCAN+rVV10": [1.21, 1.23, 0.6, 3.0, 4.8], "optB88-vdW": [1.0, 1.05, 2.8, 4.7, 6.1], "RPBE": [1.01, 1.06, 2.7, 4.7, 6.1], "bonds_at_the_saddle": "H–H 1.05 Å", "log10_prefactor": 14.0}, {"step": "H2* → H2(g)", "times": "7", "rev-vdW-DF2": [0.43, 0.43, 10.3, 11.0, 11.5], "r²SCAN+rVV10": [0.58, 0.58, 8.8, 9.7, 10.4], "optB88-vdW": [0.37, 0.37, 11.0, 11.5, 11.9], "RPBE": [0.25, 0.25, 12.2, 12.6, 12.8], "log10_prefactor": 14.8}, {"step": "W* → W(s)", "reaction_energy_eV": {"rev-vdW-DF2": -1.3, "r²SCAN+rVV10": -1.36, "optB88-vdW": -1.22, "RPBE": -1.2}}]}, {"dose": "H2", "sum": "10 H2(g) + 5/2 C2* → 5 CH4(g)", "steps": [{"step": "H2(g) → H2*", "times": "10", "rev-vdW-DF2": [-0.43, 0.0, 5.8, 5.7, 5.7], "r²SCAN+rVV10": [-0.58, 0.0, 5.8, 5.7, 5.7], "optB88-vdW": [-0.37, 0.0, 5.8, 5.7, 5.7], "RPBE": [-0.25, 0.0, 5.8, 5.7, 5.7]}, {"step": "H2* → 2 H*", "times": "10", "rev-vdW-DF2": [-1.03, 0.04, 13.0, 13.1, 13.0], "r²SCAN+rVV10": [-1.21, 0.02, 13.0, 13.1, 13.1], "optB88-vdW": [-1.0, 0.06, 12.9, 12.9, 12.9], "RPBE": [-1.01, 0.05, 13.0, 13.0, 13.0], "bonds_at_the_saddle": "H–H 1.05 Å", "log10_prefactor": 13.4}, {"step": "C2* + H* → CHC*", "times": "5/2", "rev-vdW-DF2": [0.15, 1.16, 1.2, 3.4, 4.9], "r²SCAN+rVV10": [0.28, 1.31, -0.4, 2.0, 3.7], "optB88-vdW": [0.13, 1.17, 1.1, 3.3, 4.8], "RPBE": [0.12, 1.2, 0.8, 3.0, 4.6], "bonds_at_the_saddle": "C–H 1.61 Å", "log10_prefactor": 13.6}, {"step": "CHC* + H* → C2H2*", "times": "5/2", "rev-vdW-DF2": [0.01, 1.15, 1.4, 3.6, 5.1], "r²SCAN+rVV10": [0.11, 1.32, -0.4, 2.1, 3.8], "optB88-vdW": [-0.02, 1.16, 1.4, 3.5, 5.0], "RPBE": [-0.02, 1.19, 1.0, 3.2, 4.8], "bonds_at_the_saddle": "C–H 1.66 Å", "log10_prefactor": 13.7}, {"step": "C2H2* → 2 CH*", "times": "5/2", "rev-vdW-DF2": [-0.2, 1.08, 2.3, 4.3, 5.6], "r²SCAN+rVV10": [-0.34, 1.09, 2.2, 4.2, 5.5], "optB88-vdW": [-0.21, 1.08, 2.4, 4.3, 5.7], "RPBE": [-0.24, 1.09, 2.2, 4.2, 5.6], "bonds_at_the_saddle": "C–C 1.97 Å", "log10_prefactor": 13.8}, {"step": "CH* + H* → CH2*", "times": "5", "rev-vdW-DF2": [0.88, 1.07, 1.9, 3.9, 5.3], "r²SCAN+rVV10": [1.08, 1.17, 0.8, 3.0, 4.5], "optB88-vdW": [0.86, 1.09, 1.7, 3.7, 5.1], "RPBE": [0.92, 1.08, 1.8, 3.8, 5.2], "bonds_at_the_saddle": "C–H 1.46 Å", "log10_prefactor": 13.2}, {"step": "CH2* + H* → CH3*", "times": "5", "rev-vdW-DF2": [0.43, 1.01, 2.6, 4.5, 5.9], "r²SCAN+rVV10": [0.52, 1.14, 1.2, 3.4, 4.9], "optB88-vdW": [0.39, 1.0, 2.7, 4.6, 6.0], "RPBE": [0.39, 1.01, 2.6, 4.5, 5.9], "bonds_at_the_saddle": "C–H 1.69 Å", "log10_prefactor": 13.4}, {"step": "CH3* + H* → CH4*", "times": "5", "rev-vdW-DF2": [0.86, 1.56, -2.5, 0.6, 2.7], "r²SCAN+rVV10": [1.15, 1.82, -5.2, -1.7, 0.7], "optB88-vdW": [0.69, 1.47, -1.5, 1.3, 3.3], "RPBE": [0.42, 1.4, -0.8, 2.0, 3.9], "bonds_at_the_saddle": "C–H 1.50 Å", "log10_prefactor": 14.3}, {"step": "CH4* → CH4(g)", "times": "5", "values": "as above"}]}]}, "competing_reactions": {"fastest_steps_of_each_reactant_and_ligand": {"W(CH3)6*": [{"step": "W(CH3)6* → W(CH3)5* + CH3*", "rev-vdW-DF2": [-4.26, 0.04, 11.7, 11.7, 11.8], "r²SCAN+rVV10": [-4.71, 0.02, 12.0, 12.0, 12.0], "optB88-vdW": [-3.77, 0.09, 11.2, 11.3, 11.4], "RPBE": [-3.08, 0.17, 10.4, 10.6, 10.8], "bonds_at_the_saddle": "W–C 2.31 Å", "log10_prefactor": 12.1}, {"step": "W(CH3)6* → W(CH2)(CH3)5* + H*", "rev-vdW-DF2": [-3.23, 0.41, 9.3, 9.9, 10.2], "r²SCAN+rVV10": [-3.65, 0.43, 9.1, 9.7, 10.1], "optB88-vdW": [-2.73, 0.47, 8.7, 9.3, 9.8], "RPBE": [-1.92, 0.58, 7.5, 8.3, 9.0], "bonds_at_the_saddle": "C–H 1.49 Å", "log10_prefactor": 13.5}, {"step": "W(CH3)6* + H* → W(CH3)5* + CH4*", "values": "as above"}, {"step": "W(CH3)6* → W(CH3)6(g)", "rev-vdW-DF2": [0.84, 0.84, 7.5, 9.0, 10.0], "r²SCAN+rVV10": [1.05, 1.05, 5.2, 7.1, 8.4], "optB88-vdW": [0.88, 0.88, 7.1, 8.7, 9.7], "RPBE": [-0.32, 0.0, 13.0, 13.1, 13.1], "log10_prefactor": 16.4}], "HI*": [{"step": "HI* → H* + I*", "rev-vdW-DF2": [-2.4, 0.02, 12.6, 12.6, 12.6], "r²SCAN+rVV10": [-2.66, 0.01, 12.7, 12.7, 12.7], "optB88-vdW": [-2.37, 0.03, 12.5, 12.5, 12.6], "RPBE": [-2.34, 0.05, 12.3, 12.4, 12.4], "bonds_at_the_saddle": "I–H 1.75 Å", "log10_prefactor": 12.8}, {"step": "HI* → HI(g)", "rev-vdW-DF2": [0.84, 0.84, 6.5, 8.0, 9.0], "r²SCAN+rVV10": [0.99, 0.99, 5.0, 6.7, 7.9], "optB88-vdW": [0.79, 0.79, 7.1, 8.4, 9.4], "RPBE": [0.26, 0.26, 12.8, 13.1, 13.1], "log10_prefactor": 15.4}], "H2*": [{"step": "H2* → 2 H*", "values": "as above"}, {"step": "H2* → H2(g)", "values": "as above"}], "CH3*": [{"step": "CH3* → CH2* + H*", "values": "as above"}, {"step": "CH3* → CH3(g)", "rev-vdW-DF2": [2.71, 2.71, -11.5, -6.5, -3.1], "r²SCAN+rVV10": [2.76, 2.76, -11.9, -6.9, -3.4], "optB88-vdW": [2.58, 2.58, -10.0, -5.3, -2.1], "RPBE": [2.09, 2.09, -4.8, -1.1, 1.5], "log10_prefactor": 17.3}]}, "the_precursor_alone": {"about": "One dose and purge of the precursor on the clean face at 400 °C, in rev-vdW-DF2's simulation.", "gases_given_off_less_taken_up_per_nm2": {"H2(g)": 21, "W(CH3)6(g)": -2.3, "CH4(g)": 0.006}, "left_on_each_nm2": {"C2*": 7.0}, "one_of_its_routes": "W(CH3)6(g) → W(s) + 9 H2(g) + 3 C2*", "steps": [{"step": "W(CH3)6(g) → W(CH3)6*", "values": "as above"}, {"step": "W(CH3)6* → W(CH3)5* + CH3*", "values": "as above"}, {"step": "W(CH3)5* → W(CH3)4* + CH3*", "values": "as above"}, {"step": "W(CH3)4* → W(CH3)3* + CH3*", "values": "as above"}, {"step": "W(CH3)3* → W(CH3)2* + CH3*", "values": "as above"}, {"step": "W(CH3)2* → W(CH2)(CH3)* + H*", "values": "as above"}, {"step": "W(CH2)(CH3)* → W(CH3)* + CH2*", "values": "as above"}, {"step": "W(CH3)* → W(CH2)* + H*", "rev-vdW-DF2": [-0.41, 0.39, 8.5, 9.0, 9.4], "r²SCAN+rVV10": [-0.53, 0.47, 7.7, 8.3, 8.8], "optB88-vdW": [-0.24, 0.49, 7.5, 8.1, 8.6], "RPBE": [0.02, 0.7, 5.2, 6.3, 7.1], "bonds_at_the_saddle": "C–H 1.56 Å", "log10_prefactor": 12.5}, {"step": "W(CH2)* → W* + CH2*", "rev-vdW-DF2": [-0.39, 0.22, 10.5, 10.8, 11.1], "r²SCAN+rVV10": [-0.41, 0.2, 10.6, 11.0, 11.2], "optB88-vdW": [-0.41, 0.21, 10.5, 10.9, 11.2], "RPBE": [-0.43, 0.22, 10.4, 10.8, 11.1], "bonds_at_the_saddle": "W–C 3.13 Å", "log10_prefactor": 12.8}, {"step": "CH3* → CH2* + H*", "times": "4", "values": "as above"}, {"step": "CH2* → CH* + H*", "times": "6", "values": "as above"}, {"step": "CH* → C* + H*", "times": "6", "values": "as above"}, {"step": "2 C* → C2*", "times": "3", "values": "as above"}, {"step": "2 H* → H2*", "times": "9", "values": "as above"}, {"step": "H2* → H2(g)", "times": "9", "values": "as above"}, {"step": "W* → W(s)", "values": "as above"}]}, "by_thermodynamics": {"about": "Each reactant's most favourable overall reaction by itself or with the film, whatever its rate, among the calculated solids and this network's gases, by rev-vdW-DF2's free energy at 300 °C.", "W(CH3)6": {"reaction": "5 W(s) + W(CH3)6(g) → 6 WC(s) + 9 H2(g)", "electronic energy, and free energy at 200, 300 and 400 °C with each gas at 1 bar, in eV": {"rev-vdW-DF2": [-3.92, -9.65, -10.49, -11.33], "r²SCAN+rVV10": [-2.99, -8.71, -9.55, -10.39], "optB88-vdW": [-3.48, -9.2, -10.04, -10.88], "RPBE": [-1.57, -7.3, -8.13, -8.98]}, "agreement": "The functionals agree on the sign at 300 °C, where they differ by up to 2.36 eV, or 25% of its mean size."}, "HI": {"reaction": "1/2 W(s) + HI(g) → 1/2 WI2(s) + 1/2 H2(g)", "electronic energy, and free energy at 200, 300 and 400 °C with each gas at 1 bar, in eV": {"rev-vdW-DF2": [-0.63, -0.16, -0.07, 0.02], "r²SCAN+rVV10": [-0.69, -0.21, -0.12, -0.03], "optB88-vdW": [-0.75, -0.27, -0.18, -0.09], "RPBE": [-0.26, 0.22, 0.31, 0.4]}, "agreement": "The functionals disagree on the sign at 300 °C, where they differ by up to 0.49 eV, or 288% of its mean size."}, "H2": "none"}, "decomposition_in_the_gas": {"method": "Single points in Gaussian bases in our DFT code, on PBE0-D3(BJ) structures, for the single steps that a search with the learned potential OrbMol-v2 found likeliest. Saddles have transition-state theory's rates, and bonds that break without one a ceiling, from rejoining at every collision. The rates are for 10 Pa of the vapour in 100 Pa of N2, and are forward ones alone, so less is lost where the products rejoin. Surfaces, chains and routes of several steps aren't counted, and can be far faster. Against 5 measured rates of silanes' and aluminium alkyls' eliminations at high pressure, the rates were off by a mean factor of 18.1 in ωB97M-V, 19.8 in PBE0-D3(BJ) and 86.0 in r²SCAN-D4. As free-energy barriers, in ωB97M-V, 8 differences between them of over 0.2 eV (0.68 on average) were 29% off, and 100% had the right sign. So ωB97M-V missed our pass mark (tenfold, with differences under 50% off and 85% right in sign). No transition metal's rate was checked, nor the slowing at low pressure. These rates aren't in the simulation.", "W(CH3)6": {"fastest_at_400_°C": "W(CH3)6 → W(CH3)5 + CH3", "log10 of a ceiling on the calculated channels' forward rate per second at 200, 300 and 400 °C": {"ωB97M-V": [3.1, 5.5, 6.3], "PBE0-D3(BJ)": [3.7, 5.7, 6.4], "r²SCAN-D4": [4.3, 5.9, 6.5], "ωB97M(2)": [1.8, 4.8, 6.1], "CCSD(T)": [2.6, 5.3, 6.2]}}, "HI": {"fastest_at_400_°C": "HI → H + I", "log10 of a ceiling on the calculated channels' forward rate per second at 200, 300 and 400 °C": {"ωB97M-V": [-24.1, -18.8, -15.0], "PBE0-D3(BJ)": [-24.3, -18.9, -15.1], "r²SCAN-D4": [-24.6, -19.2, -15.3], "ωB97M(2)": [-24.9, -19.4, -15.6], "CCSD(T)": [-25.1, -19.6, -15.7]}}, "H2": {"fastest_at_400_°C": "H2 → 2 H", "log10 of a ceiling on the calculated channels' forward rate per second at 200, 300 and 400 °C": {"ωB97M-V": [-39.8, -31.6, -25.8], "PBE0-D3(BJ)": [-38.0, -30.1, -24.5], "r²SCAN-D4": [-39.4, -31.3, -25.6], "ωB97M(2)": [-39.8, -31.6, -25.8], "CCSD(T)": [-40.2, -31.9, -26.1]}}}}, "simulated_growth": {"about": "Simulated every 25 °C. Growth is the metal's atoms a nm² in the last cycle, and counts from 0.15. It's unlimited, as in chemical vapour deposition, if it's over 30 or if a dose of the precursor by itself still deposits over a quarter as much after 200 to 1,900 s of it, on the shared steps, which lack any traps or routes that this cycle's add. That deposit may then still be changing, by tenfold or more. What one reactant deposits otherwise is named at about that share, and etching is a net loss of the metal. Such rates assume an endless supply of gas. Self-limited growth needn't be saturated, since the cycle may clear the residues that stop a reactant by itself. A window is where growth is self-limited, the metal's share of the deposit is within 9 at.% of the film's, the precursor doesn't go on depositing with its residues, and no foreign solid is named. One is named only if it's favoured at the end of every dose (in unlimited growth, of the precursor's), among the elements and the incomplete set of compounds, nearly all binary, that were calculated. The face also has to hold over one atom a nm² of each of its foreign elements, even if only in whole ligands, so a solid may be favoured within a window too. Of several, the one that gains most for each of its atoms is named, though another may be more stable. All four functionals put every checked deposition from a halide, a carbonyl or RuO4 too far uphill, by about half of its enthalpy's mean size, so a lack of growth, or etching, may be false even where they agree.", "doubt": "The precursor's carbon has no sink in the model's main runs, so any that stays shuts the face, and limits the growth by assumption. A lack of deposition by the precursor alone, or a window's upper end, is therefore no sign that it's stable. In the other limit, if its carbon can also become graphite with no barrier, which may be too easy, the precursor alone first goes on depositing at 100 °C in rev-vdW-DF2. Only bare C atoms and chains become graphite, so any other fragments can jam the face, and delay that by over 100 K.", "rev-vdW-DF2": {"outcomes": {"50 to 75 °C": "no growth of W, with solid C favoured", "100 to 650 °C": "no growth of W, with solid WC favoured"}, "°C": [100, 150, 200, 250, 300, 350, 400], "W in a cycle": [0, 0, 0, 0, 0, 0, 0], "W from the precursor alone, with no sink for its carbon": [0, 0, 0, 0, 0, 0, 0], "W from the precursor alone, if its residues can form solids, and its carbon graphite, with no barrier": [0.99, 6.3, 6.4, 5.9, 5.5, 5.4, 5.5], "C left in broken ligands by its first dose": [14, 14, 13, 13, 14, 14, 14], "at_400_°C_where_the_cycles_give_no_growth": {"left_on_each_nm2": {"C2*": 7.0, "I*": 6.9}, "most_limiting_step": "CH2CH* + H* → C2H4*, in the dose and purge of H2. Its barrier on the bare face is 0.96 eV. Made ten times faster both ways, it raises the growth a few cycles later from 0.002 to 0.0083, the most of 24 tried that pile up no residue. Over the last 20 of 200 more cycles the mean growth is 0.0083 with that haste, and 0.002 without."}}, "r²SCAN+rVV10": {"outcomes": {"50 to 100 °C": "no growth of W, with solid C favoured", "125 to 650 °C": "no growth of W, with solid WC favoured"}, "°C": [100, 150, 200, 250, 300, 350, 400], "W in a cycle": [0, 0, 0, 0, 0, 0, 0], "W from the precursor alone, with no sink for its carbon": [0, 0, 0, 0, 0, 0, 0], "W from the precursor alone, if its residues can form solids, and its carbon graphite, with no barrier": [0.026, 2.0, 8.6, 8.2, 7.7, 7.4, 7.4], "C left in broken ligands by its first dose": [14, 14, 14, 14, 14, 14, 14], "at_400_°C_where_the_cycles_give_no_growth": {"left_on_each_nm2": {"C2*": 7.0, "I*": 7.0}, "most_limiting_step": "CH2CH* + H* → C2H4*, in the dose and purge of H2. Its barrier on the bare face is 1.08 eV. Made ten times faster both ways, it raises the growth a few cycles later from 0.0013 to 0.0033, the most of 26 tried that pile up no residue. Over the last 20 of 200 more cycles the mean growth is 0.0033 with that haste, and 0.0013 without."}}, "optB88-vdW": {"outcomes": {"50 to 100 °C": "no growth of W, with solid C favoured", "125 to 400 °C": "no growth of W, with solid WC favoured", "425 °C": "no growth of W, with solid C favoured", "450 to 650 °C": "no growth of W, with solid WC favoured"}, "°C": [100, 150, 200, 250, 300, 350, 400], "W in a cycle": [0, 0, 0, 0, 0, 0, 0], "W from the precursor alone, with no sink for its carbon": [0, 0, 0, 0, 0, 0, 0], "W from the precursor alone, if its residues can form solids, and its carbon graphite, with no barrier": [0.73, 4.9, 5.8, 5.2, 4.7, 4.4, 4.3], "C left in broken ligands by its first dose": [13, 14, 13, 13, 14, 14, 14], "at_400_°C_where_the_cycles_give_no_growth": {"left_on_each_nm2": {"C2*": 7.0, "I*": 6.8, "C*": 0.07}, "most_limiting_step": "CH2CH* + H* → C2H4*, in the dose and purge of H2. Its barrier on the bare face is 0.95 eV. Made ten times faster both ways, it raises the growth a few cycles later from 0.0012 to 0.0071, the most of 26 tried that pile up no residue. Over the last 20 of 200 more cycles the mean growth is 0.0071 with that haste, and 0.0012 without."}}, "RPBE": {"outcomes": {"50 to 650 °C": "no growth of W"}, "°C": [100, 150, 200, 250, 300, 350, 400], "W in a cycle": [0, 0, 0, 0, 0, 0, 0], "W from the precursor alone, with no sink for its carbon": [0, 0, 0, 0, 0, 0, 0], "W from the precursor alone, if its residues can form solids, and its carbon graphite, with no barrier": [0, 0, 0, 0, 0, 0, 0], "C left in broken ligands by its first dose": [0, 0, 0, 0, 0, 0, 0.0089], "at_400_°C_where_the_cycles_give_no_growth": {"left_on_each_nm2": {"I*": 5.0, "C2*": 0.33, "C*": 0.14}, "most_limiting_step": "The face is still slowly filling with C, of which the doses remove less than they bring."}}, "rev-vdW-DF2, if every adsorbate crowds every other": {"50 to 650 °C": "no growth of W, with solid WC favoured"}, "rev-vdW-DF2, if a metal atom can join or leave the film with one halogen, as at a kink": {"50 to 75 °C": "no growth of W, with solid C favoured", "100 to 650 °C": "no growth of W, with solid WC favoured"}}, "one_simulated_cycle": {"about": "Cycle 5 of rev-vdW-DF2's simulation at 400 °C, on each nm². Only the largest amounts are given.", "doses": [{"dose": "W(CH3)6", "gases_given_off_less_taken_up": {"H2(g)": 0.018}, "left_after_its_purge": {"C2*": 7.0, "I*": 6.9}}, {"dose": "HI", "gases_given_off_less_taken_up": {"HI(g)": -150, "H2(g)": 76, "I2(g)": 76, "I(g)": 0.89}, "left_after_its_purge": {"C2*": 7.0, "I*": 7.0}}, {"dose": "H2", "gases_given_off_less_taken_up": {"HI(g)": 0.14, "H2(g)": -0.082, "I(g)": 0.006, "C2H4(g)": 0.0058}, "left_after_its_purge": {"C2*": 7.0, "I*": 6.9}}]}, "simulated_window_up_to_400_°C": {"rev-vdW-DF2": "none", "r²SCAN+rVV10": "none", "optB88-vdW": "none", "RPBE": "none", "agreement": "No functional has one.", "rev-vdW-DF2, if every adsorbate crowds every other": "none", "rev-vdW-DF2, if a metal atom can join or leave the film with one halogen, as at a kink": "none"}}